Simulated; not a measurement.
{"formula": "In4As3S", "space_group": "I-42m", "property": "phonon-limited electrical resistivity", "method": {"name": "Harmonic phonons and their coupling to the electrons by linear response in r²SCAN, without spin–orbit coupling, and then the Boltzmann equation, whose result our own script scales to the converged plasma energy", "program": "dft", "known_error": "In our tests it gave 0.35 to 1.6 times the measured resistivities of 37 compounds, and typically 0.85 times."}, "notes": ["The mesh of phonons stands for a supercell 17 Å wide. The electrons' smearing of 0.4 eV, with which the phonons were calculated, can hide a weak charge-density wave. For the sums over the Fermi surface, the phonons and their coupling were interpolated onto a much denser mesh.", "The resistivity that is given without an axis is the inverse of the conductivity's mean over directions, the mean free path is a mean too, and the plasma energy a root mean square.", "In our tests on 20 superconductors, λ in r²SCAN was typically 1.5 times the value inferred from experiment."], "structure": {"cell": {"a": 6.129, "c": 12.191}, "sites": [["In", "8i", 0.2497, 0.2497, 0.375], ["As", "2a", 0, 0, 0], ["As", "4d", 0, 0.5, 0.25], ["S", "2b", 0, 0, 0.5]], "relaxed_in": "r²SCAN+rVV10", "starting_structure": "a calculated one from the Alexandria database"}, "values": {"resistivity_300K_microohm_cm": 46, "resistivity_by_axis_300K_microohm_cm": {"a": 44, "c": 49}, "resistivity_rise_300K_percent_per_K": 0.35, "resistivity_77K_microohm_cm": 8.8, "resistivity_of_8nm_wire_along_best_of_three_axes_300K_microohm_cm": 75, "current_weighted_mean_free_path_300K_nm": 6.7, "drude_lifetime_300K_fs": 9.4, "electronic_thermal_conductivity_by_wiedemann_franz_300K_W_per_m_K": 16, "plasma_energy_eV": 3.4, "plasma_energy_by_axis_eV": {"a": 3.5, "c": 3.2}, "root_mean_square_fermi_speed_1e6_m_per_s": 0.71, "states_of_both_spins_at_fermi_level_per_eV_per_atom": 0.25, "electron_phonon_coupling_lambda": 0.43, "transport_electron_phonon_coupling": 0.44, "phonon_energy_below_which_half_of_the_transport_coupling_lies_meV": 7.3, "phonon_energy_below_which_half_of_the_resistivity_at_77K_lies_meV": 6.4}, "ground_state": {"method": "r²SCAN+rVV10", "program": "dft", "energy_above_hull_meV_per_atom": 112, "magnetic_order": "none"}, "notes_on_the_results": {"notes": ["The values aren't for the structure given, but for the one to which it relaxes again in r²SCAN without dispersion forces, where its volume is 1.5% larger.", "In μΩ cm, the resistivity is 1207 times the transport coupling, λ_tr, over the square of the plasma energy in eV, times 0.97 for how fully 300 K excites the phonons, and times 1.00 for the rest: the current favours the states that scatter least, and the bands change within kT of the Fermi level. The rise with temperature and the value at 77 K are by Ziman's formula, which at 77 K lay 10 to 80% above the full Boltzmann equation in our tests.", "The wire is a square one along a, the best of three directions at right angles, whose walls scatter every electron diffusely. Wires in other directions may differ: in our two tests on cubic metals, they gave up to 7% more in NiAl, and about twice as much in ReO₃.", "The mean free path isn't scaled to the converged plasma energy, and its convergence with the mesh for the Fermi surface wasn't checked. With an eighth of the points on the mesh for the Fermi surface, the resistivity comes out within 1%, and the wire's differs by under 1%. The density of states on the mesh for the Fermi surface is 3% below the converged one, so λ is probably about as much too low. The figure that is given for the states at the Fermi level is the converged one, and not the mesh's. There were 2 runs, in which the phonons' mesh, the k-points and the Fermi surface's mesh stood for supercells of the following widths. At 12, 37 and 98 Å, some phonons came out imaginary between the calculated wavevectors. The run at 17, 35 and 104 Å gave this result. Since another run had very soft or imaginary phonons, the crystal may be nearly unstable, and the result is rougher than usual. At q = (0.5, 0, 0.5) in the reciprocal axes of the cell that is given, where a distortion would double the primitive cell, the phonons are merely interpolated, so an instability there could be missed."]}, "run_times": {"this_property": ["r²SCAN single point, 2 runs (8 atoms): 12 s (36 k-points) and 12 s (392 k-points) on 4 vCPUs (AMD EPYC).", "r²SCAN relaxation (8 atoms, 200 k-points, 4 steps): 23 s on 4 vCPUs (Intel Xeon 6975P-C).", "r²SCAN DFPT electron–phonon coupling with its ground state, Boltzmann resistivity and Eliashberg equations, stopped early after an imaginary phonon (8 atoms, 243 k-points, 9-point q-mesh): 28 min on 60 vCPUs (AMD EPYC).", "r²SCAN DFPT electron–phonon coupling with its ground state, Boltzmann resistivity and Eliashberg equations (8 atoms, 128 k-points, 16-point q-mesh, 3,456-point fine k- and q-mesh): 54 min on 60 vCPUs (AMD EPYC).", "Together these used 82 vCPU-hours."]}}